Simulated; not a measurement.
{"formula": "RbKGeS3", "space_group": "C2/m", "property": "band gap", "method": {"name": "HSE06, without phonons or spin–orbit coupling, but for the values that name the coupling", "program": "dft", "known_error": "In our tests on 150 semiconductors to which it gave 1 to 4 eV, HSE06 missed the measured gap by 0.3 eV on average, and was up to about 1 eV too narrow in ionic ones."}, "notes": ["Coordinates of k are in the reciprocal axes of the conventional cell."], "values": {"band_gap_eV": 3.3, "gap_type": "indirect", "valence_top_at": "zone-boundary point k = (1, 0, 0)", "conduction_bottom_at": "zone-boundary point k = (1, 0, −0.5)", "least_direct_gap_eV": 3.38, "least_direct_gap_at": "zone-boundary point k = (1, 0, −0.5)", "band_gap_with_spin_orbit_eV": 3.3}, "structure": {"cell": {"a": 13.224, "b": 6.764, "c": 9.521, "beta": 126.28}, "sites": [["Rb", "4i", 0.1937, 0, 0.8167], ["K", "4i", 0.4177, 0, 0.636], ["Ge", "4i", 0.124, 0, 0.1902], ["S", "4g", 0, 0.2485, 0], ["S", "4i", 0.1192, 0, 0.4124], ["S", "4i", 0.3047, 0, 0.2363]], "relaxed_in": "r²SCAN+rVV10", "starting_structure": "a calculated one, made by putting other elements into a structure from the Materials Project or the Crystallography Open Database and relaxing it with the learned potential PET-OMat"}, "ground_state": {"method": "r²SCAN+rVV10", "program": "dft", "energy_above_hull_meV_per_atom": 0, "band_gap_eV": 2.53, "magnetic_order": "none"}, "notes_on_the_results": {"notes": ["Spin–orbit coupling doesn't change the gap in r²SCAN on this structure, and so is taken not to change HSE06's."]}, "run_times": {"this_property": ["HSE06 single point with band energies (12 atoms, 36 k-points, bands at 3 k-points): 17 s on 16 vCPUs (Intel Xeon).", "r²SCAN single point, 2 runs (12 atoms): 13 s (36 k-points) and 25 s (120 k-points) on 4 vCPUs (Intel Xeon).", "r²SCAN single point with band energies (12 atoms, 36 k-points, bands at 69 k-points): 10 s on 16 vCPUs (Intel Xeon).", "r²SCAN single point with band energies (12 atoms, 36 k-points, bands at 11 k-points): 13 s on 4 vCPUs (Intel Xeon).", "r²SCAN+SOC single point with band energies (12 atoms, 36 k-points, with a search for the band edges over many further k-points): 17 s on 16 vCPUs (Intel Xeon).", "Together these used 15 vCPU-minutes.", "Of these, the runs added for a study of the band edges with spin–orbit coupling (methods run: r²SCAN, r²SCAN+SOC) used 11 vCPU-minutes.", "A calculation may also rest on runs that weren't added for it."]}}